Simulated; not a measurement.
{"formula": "Fe3(P2O7)2", "space_group": "P2_1/c", "property": "Bader charges", "method": {"name": "r²SCAN+U (U = 2.5 eV on Fe), with Bader's analysis of the density", "program": "our DFT code", "known_error": "In our tests on over 100 crystals, our DFT code's and VASP's mean charges of an element differed by 0.01 e in the median, and by about 0.3 e at most, in perchlorates, where our DFT code's match a calculation with all the electrons."}, "notes": ["Sites are numbered by element in the order of the structure's list, and are given only where an element's atoms differ by 0.05 e or more.", "A Bader charge is not an oxidation state: in a salt it's usually smaller, and in an alloy it also counts how the atoms share the space.", "Our own script averages the atoms' charges, and gives any maximum of the density on a bond between two like atoms of a non-metal or metalloid to those atoms.", "The remaining notes are on the crystal's structure and ground state.", "In our tests on oxides, the gap in r²SCAN with a U missed measured ones by 0.5 eV on average, and was about as often too wide as too narrow.", "r²SCAN+U can choose the wrong magnetic order, or give one to a crystal that really has none."], "caution": "The crystal's structure or ground state is in some doubt; see the notes after the results.", "values": {"mean_charges_e": {"Fe": 1.88, "P": 3.89, "O": -1.51}, "charges_of_unlike_sites_e": {"Fe1": 1.57, "Fe2": 2.04, "O1": -1.52, "O2": -1.5, "O3": -1.52, "O4": -1.51, "O5": -1.61, "O6": -1.48, "O7": -1.47}, "mean_basin_volumes_Å3": {"Fe": 8.3, "P": 2.8, "O": 14.6}}, "structure": {"cell": {"a": 7.198, "b": 7.792, "c": 9.363, "beta": 110.41}, "sites": [["Fe", "2a", 0, 0, 0], ["Fe", "4e", 0.1961, 0.1311, 0.533], ["P", "4e", 0.1175, 0.7111, 0.8038], ["P", "4e", 0.4049, 0.0542, 0.2948], ["O", "4e", 0.0115, 0.2184, 0.8652], ["O", "4e", 0.0382, 0.5767, 0.8915], ["O", "4e", 0.1532, 0.6224, 0.3867], ["O", "4e", 0.2767, 0.1369, 0.1431], ["O", "4e", 0.3188, 0.6353, 0.7967], ["O", "4e", 0.3808, 0.1517, 0.4268], ["O", "4e", 0.381, 0.5206, 0.1871]], "relaxed_in": "r²SCAN+U (U = 2.5 eV on Fe)", "starting_structure": "a calculated one from the Materials Project"}, "ground_state": {"method": "r²SCAN+U", "program": "our DFT code", "energy_above_hull_meV_per_atom": 22, "magnetic_order": "antiferromagnetic"}, "notes_on_the_results": {"notes": ["The basins leave out 2% of the cell, where the density is under 0.001 electrons per bohr³.", "The remaining notes are on the crystal's structure and ground state.", "The crystal lies 22 meV per atom above another structure of this formula, one from the Materials Project in space group Pnma."]}, "run_times": {"this_property": ["Our DFT code, r²SCAN+U single point with Bader charges (84 atoms, 48 k-points, spin-polarised): 8.7 min on 16 vCPUs (AMD EPYC)."]}}